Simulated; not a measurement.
{"formula": "C14H18O8", "space_group": "P2_1", "property": "electric field gradients and quadrupole couplings", "method": {"name": "r²SCAN+rVV10", "program": "dft", "known_error": "In our tests on 74 crystals, 83 quadrupole couplings of various elements lay typically 10% from the measured ones, and within 25% four times in five, though small ones can be far off."}, "notes": ["The gradients are for atoms at rest. Vzz is the tensor's principal value of largest size. A coupling is the size of eQVzz/h, for the isotope's tabulated quadrupole moment Q (Stone, IAEA, INDC(NDS)-0833, 2021). A site's number counts its element's sites in the structure's order.", "Our tests had no ²H. Where water or a CH₃, NH₃ or NH₄ group turns, a measured coupling is an average, and can be far smaller.", "The remaining notes are on the crystal's structure and ground state.", "In a crystal of molecules, the gap in r²SCAN+rVV10 was typically 35 to 45% narrower than by G₀W₀ in our tests."], "caution": "Some of these results are doubtful; see the notes after them.", "structure": {"cell": {"a": 10.669, "b": 6.157, "c": 10.988, "beta": 98.85}, "sites": [["C", "2a", 0.0263, 0, 0.3901], ["C", "2a", 0.0594, 0.8248, 0.7807], ["C", "2a", 0.0657, 0.3631, 0.3038], ["C", "2a", 0.098, 0.5353, 0.6341], ["C", "2a", 0.1231, 0.1448, 0.3476], ["C", "2a", 0.1281, 0.0568, 0.9515], ["C", "2a", 0.1552, 0.723, 0.7087], ["C", "2a", 0.1965, 0.2643, 0.9842], ["C", "2a", 0.2355, 0.6106, 0.2894], ["C", "2a", 0.3212, 0.6886, 0.2035], ["C", "2a", 0.3428, 0.1968, 0.4305], ["C", "2a", 0.3674, 0.7539, 0.8223], ["C", "2a", 0.4302, 0.2385, 0.5476], ["C", "2a", 0.4672, 0.6227, 0.9003], ["H", "2a", 0.044, 0.7192, 0.857], ["H", "2a", 0.0639, 0.8591, 0.4426], ["H", "2a", 0.0521, 0.4641, 0.3826], ["H", "2a", 0.1282, 0.3974, 0.9691], ["H", "2a", 0.1653, 0.0698, 0.2731], ["H", "2a", 0.164, 0.4238, 0.6014], ["H", "2a", 0.1928, 0.8469, 0.6523], ["H", "2a", 0.2367, 0.2622, 0.0812], ["H", "2a", 0.2679, 0.2899, 0.9249], ["H", "2a", 0.272, 0.6908, 0.1091], ["H", "2a", 0.3566, 0.8494, 0.2318], ["H", "2a", 0.4016, 0.5761, 0.2108], ["H", "2a", 0.4143, 0.1203, 0.6176], ["H", "2a", 0.4087, 0.3988, 0.582], ["H", "2a", 0.4404, 0.1932, 0.1039], ["H", "2a", 0.4642, 0.4546, 0.869], ["H", "2a", 0.4497, 0.6232, 0.9958], ["H", "2a", 0.4717, 0.7351, 0.4681], ["O", "2a", 0.1089, 0.0283, 0.8281], ["O", "2a", 0.0948, 0.928, 0.0236], ["O", "2a", 0.1465, 0.4745, 0.2316], ["O", "2a", 0.2221, 0.1755, 0.4521], ["O", "2a", 0.2447, 0.6565, 0.3977], ["O", "2a", 0.2608, 0.6347, 0.7929], ["O", "2a", 0.3785, 0.9399, 0.7904], ["O", "2a", 0.3728, 0.186, 0.3287]], "relaxed_in": "r²SCAN+rVV10", "starting_structure": "a measured one from the Crystallography Open Database"}, "values": {"sites": {"C1": {"Vzz_1e21_V_per_m2": 2.58, "asymmetry": 0.76}, "C2": {"Vzz_1e21_V_per_m2": 4.08, "asymmetry": 0.32}, "C3": {"Vzz_1e21_V_per_m2": 4.17, "asymmetry": 0.26}, "C4": {"Vzz_1e21_V_per_m2": 2.77, "asymmetry": 0.69}, "C5": {"Vzz_1e21_V_per_m2": 4.3, "asymmetry": 0.31}, "C6": {"Vzz_1e21_V_per_m2": -4.0, "asymmetry": 0.88}, "C7": {"Vzz_1e21_V_per_m2": 4.43, "asymmetry": 0.25}, "C8": {"Vzz_1e21_V_per_m2": 1.15, "asymmetry": 0.37}, "C9": {"Vzz_1e21_V_per_m2": -3.97, "asymmetry": 0.88}, "C10": {"Vzz_1e21_V_per_m2": 1.22, "asymmetry": 0.36}, "C11": {"Vzz_1e21_V_per_m2": -3.98, "asymmetry": 0.9}, "C12": {"Vzz_1e21_V_per_m2": -3.82, "asymmetry": 0.9}, "C13": {"Vzz_1e21_V_per_m2": 1.19, "asymmetry": 0.6}, "C14": {"Vzz_1e21_V_per_m2": 1.06, "asymmetry": 0.55}, "H1": {"Vzz_1e21_V_per_m2": 2.54, "asymmetry": 0.04, "isotope": "2H", "quadrupole_coupling_size_MHz": 0.176, "highest_NQR_line_MHz": 0.134}, "H2": {"Vzz_1e21_V_per_m2": 2.82, "asymmetry": 0.05, "isotope": "2H", "quadrupole_coupling_size_MHz": 0.195, "highest_NQR_line_MHz": 0.149}, "H3": {"Vzz_1e21_V_per_m2": 2.59, "asymmetry": 0.06, "isotope": "2H", "quadrupole_coupling_size_MHz": 0.179, "highest_NQR_line_MHz": 0.137}, "H4": {"Vzz_1e21_V_per_m2": 2.78, "asymmetry": 0.03, "isotope": "2H", "quadrupole_coupling_size_MHz": 0.192, "highest_NQR_line_MHz": 0.145}, "H5": {"Vzz_1e21_V_per_m2": 2.56, "asymmetry": 0.06, "isotope": "2H", "quadrupole_coupling_size_MHz": 0.177, "highest_NQR_line_MHz": 0.135}, "H6": {"Vzz_1e21_V_per_m2": 2.81, "asymmetry": 0.07, "isotope": "2H", "quadrupole_coupling_size_MHz": 0.194, "highest_NQR_line_MHz": 0.149}, "H7": {"Vzz_1e21_V_per_m2": 2.55, "asymmetry": 0.08, "isotope": "2H", "quadrupole_coupling_size_MHz": 0.176, "highest_NQR_line_MHz": 0.135}, "H8": {"Vzz_1e21_V_per_m2": 2.82, "asymmetry": 0.04, "isotope": "2H", "quadrupole_coupling_size_MHz": 0.195, "highest_NQR_line_MHz": 0.148}, "H9": {"Vzz_1e21_V_per_m2": 2.83, "asymmetry": 0.04, "isotope": "2H", "quadrupole_coupling_size_MHz": 0.196, "highest_NQR_line_MHz": 0.149}, "H10": {"Vzz_1e21_V_per_m2": 2.82, "asymmetry": 0.05, "isotope": "2H", "quadrupole_coupling_size_MHz": 0.195, "highest_NQR_line_MHz": 0.149}, "H11": {"Vzz_1e21_V_per_m2": 2.74, "asymmetry": 0.04, "isotope": "2H", "quadrupole_coupling_size_MHz": 0.19, "highest_NQR_line_MHz": 0.144}, "H12": {"Vzz_1e21_V_per_m2": 2.66, "asymmetry": 0.03, "isotope": "2H", "quadrupole_coupling_size_MHz": 0.184, "highest_NQR_line_MHz": 0.139}, "H13": {"Vzz_1e21_V_per_m2": 2.7, "asymmetry": 0.04, "isotope": "2H", "quadrupole_coupling_size_MHz": 0.187, "highest_NQR_line_MHz": 0.142}, "H14": {"Vzz_1e21_V_per_m2": 2.78, "asymmetry": 0.03, "isotope": "2H", "quadrupole_coupling_size_MHz": 0.192, "highest_NQR_line_MHz": 0.145}, "H15": {"Vzz_1e21_V_per_m2": 2.87, "asymmetry": 0.04, "isotope": "2H", "quadrupole_coupling_size_MHz": 0.199, "highest_NQR_line_MHz": 0.151}, "H16": {"Vzz_1e21_V_per_m2": 2.81, "asymmetry": 0.03, "isotope": "2H", "quadrupole_coupling_size_MHz": 0.194, "highest_NQR_line_MHz": 0.147}, "H17": {"Vzz_1e21_V_per_m2": 2.79, "asymmetry": 0.02, "isotope": "2H", "quadrupole_coupling_size_MHz": 0.193, "highest_NQR_line_MHz": 0.146}, "H18": {"Vzz_1e21_V_per_m2": 2.77, "asymmetry": 0.03, "isotope": "2H", "quadrupole_coupling_size_MHz": 0.191, "highest_NQR_line_MHz": 0.145}, "O1": {"Vzz_1e21_V_per_m2": 16.1, "asymmetry": 0.43, "Vzz_axis": "at 34° to its shortest bond (to C)", "isotope": "17O", "quadrupole_coupling_size_MHz": 9.97, "highest_NQR_line_MHz": 2.89}, "O2": {"Vzz_1e21_V_per_m2": -14.6, "asymmetry": 0.02, "Vzz_axis": "at 88° to its shortest bond (to C)", "isotope": "17O", "quadrupole_coupling_size_MHz": 9.07, "highest_NQR_line_MHz": 2.72}, "O3": {"Vzz_1e21_V_per_m2": 16.1, "asymmetry": 0.38, "Vzz_axis": "at 34° to its shortest bond (to C)", "isotope": "17O", "quadrupole_coupling_size_MHz": 9.98, "highest_NQR_line_MHz": 2.92}, "O4": {"Vzz_1e21_V_per_m2": 16.0, "asymmetry": 0.43, "Vzz_axis": "at 34° to its shortest bond (to C)", "isotope": "17O", "quadrupole_coupling_size_MHz": 9.9, "highest_NQR_line_MHz": 2.87}, "O5": {"Vzz_1e21_V_per_m2": -14.7, "asymmetry": 0.02, "Vzz_axis": "at 88° to its shortest bond (to C)", "isotope": "17O", "quadrupole_coupling_size_MHz": 9.08, "highest_NQR_line_MHz": 2.72}, "O6": {"Vzz_1e21_V_per_m2": 16.0, "asymmetry": 0.34, "Vzz_axis": "at 33° to its shortest bond (to C)", "isotope": "17O", "quadrupole_coupling_size_MHz": 9.9, "highest_NQR_line_MHz": 2.91}, "O7": {"Vzz_1e21_V_per_m2": -14.8, "asymmetry": 0.04, "Vzz_axis": "at 88° to its shortest bond (to C)", "isotope": "17O", "quadrupole_coupling_size_MHz": 9.17, "highest_NQR_line_MHz": 2.75}, "O8": {"Vzz_1e21_V_per_m2": -14.7, "asymmetry": 0.0, "Vzz_axis": "at 88° to its shortest bond (to C)", "isotope": "17O", "quadrupole_coupling_size_MHz": 9.13, "highest_NQR_line_MHz": 2.74}}}, "ground_state": {"method": "r²SCAN+rVV10", "program": "dft", "energy_above_hull_meV_per_atom": 204, "magnetic_order": "none"}, "notes_on_the_results": {"notes": ["By Löwdin's projections, O1's p orbital along the axis of Vzz holds 1.26 electrons, and the two across it 1.71 each on average; O3's p orbital along the axis of Vzz holds 1.27 electrons, and the two across it 1.71 each on average; O4's p orbital along the axis of Vzz holds 1.26 electrons, and the two across it 1.71 each on average. These counts move charge from anions to cations, so they compare only between sites with like neighbours, and to about 0.03 electron. In our tests such counts followed large changes of a gradient, but not always those of about 10%.", "Where the asymmetry is near 1, Vzz's sign and axis say little.", "The remaining notes are on the crystal's structure and ground state.", "The crystal's relaxation moved far from the starting structure.", "Its volume ends 8% smaller and its cell's b ends 7% shorter than in the measured structure from which it began. The calculation leaves out thermal and zero-point expansion."]}, "run_times": {"this_property": ["r²SCAN+rVV10 single point with electric field gradients (80 atoms, 54 k-points): 42 s on 16 vCPUs (Intel Xeon).", "r²SCAN+rVV10 single point (80 atoms, 54 k-points): 36 s on 16 vCPUs (AMD EPYC).", "Together these used 21 vCPU-minutes."]}}